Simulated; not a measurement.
{"formula": "V4CrRu", "space_group": "Cmmm", "property": "electric field gradients and quadrupole couplings", "method": {"name": "r²SCAN", "program": "dft", "known_error": "In our tests on 74 crystals, 83 quadrupole couplings of various elements lay typically 10% from the measured ones, and within 25% four times in five, though small ones can be far off."}, "notes": ["The gradients are for atoms at rest. Vzz is the tensor's principal value of largest size. A coupling is the size of eQVzz/h, for the isotope's tabulated quadrupole moment Q (Stone, IAEA, INDC(NDS)-0833, 2021). A site's number counts its element's sites in the structure's order.", "The remaining notes are on the crystal's structure and ground state.", "r²SCAN puts the magnetic metals Cr, Fe and Co too low in energy beside many of their compounds, so one that has been made can seem unstable, most of all where that element is among its competing phases."], "caution": "Some of these results are doubtful; see the notes after them.", "values": {"sites": {"V1": {"Vzz_1e21_V_per_m2": -0.17, "asymmetry": 0.05, "Vzz_axis": "along a", "isotope": "51V", "quadrupole_coupling_size_MHz": 0.209, "highest_NQR_line_MHz": 0.045}, "V2": {"Vzz_1e21_V_per_m2": 0.81, "asymmetry": 0.13, "Vzz_axis": "along b", "isotope": "51V", "quadrupole_coupling_size_MHz": 1.02, "highest_NQR_line_MHz": 0.218}, "Cr": {"Vzz_1e21_V_per_m2": -1.87, "asymmetry": 0.22, "isotope": "53Cr", "quadrupole_coupling_size_MHz": 6.79, "highest_NQR_line_MHz": 3.42}, "Ru": {"Vzz_1e21_V_per_m2": -1.15, "asymmetry": 0.99, "isotope": "101Ru", "quadrupole_coupling_size_MHz": 12.8, "highest_NQR_line_MHz": 3.38}}}, "structure": {"cell": {"a": 4.16, "b": 8.919, "c": 4.156}, "sites": [["V", "4i", 0, 0.3346, 0], ["V", "4j", 0, 0.1629, 0.5], ["Cr", "2a", 0, 0, 0], ["Ru", "2c", 0.5, 0, 0.5]], "relaxed_in": "r²SCAN", "starting_structure": "a calculated one from the Alexandria database"}, "ground_state": {"method": "r²SCAN", "program": "dft", "energy_above_hull_meV_per_atom": 18, "magnetic_order": "none"}, "notes_on_the_results": {"notes": ["At V1, a coarser mesh of k-points changes the gradient by 10%.", "By Löwdin's projections, V1's d orbitals hold 3.95 electrons, and dxy + dx²−y² − (dxz + dyz)/2 − dz² is −0.07, with z along the axis of Vzz; V2's d orbitals hold 3.95 electrons, and dxy + dx²−y² − (dxz + dyz)/2 − dz² is −0.01, with z along the axis of Vzz. These counts move charge from anions to cations, so they compare only between sites with like neighbours, and to about 0.03 electron. A positive imbalance makes Vzz more positive, but uneven p orbitals, which aren't counted, often outweigh it.", "At Cr and Ru, a coarser mesh of k-points may change the gradient by up to a quarter, or by 0.04 × 10²¹ V/m² where it is small.", "Where the asymmetry is near 1, Vzz's sign and axis say little."]}, "run_times": {"this_property": ["r²SCAN single point with electric field gradients (6 atoms, 4,860 k-points): 19 s on 16 vCPUs (AMD EPYC).", "r²SCAN single point with electric field gradients (6 atoms, 2,352 k-points): 45 s on 4 vCPUs (AMD EPYC).", "r²SCAN single point (6 atoms, 1,152 k-points): 32 s on 4 vCPUs (AMD EPYC).", "Together these used 10 vCPU-minutes."]}}